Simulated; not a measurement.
{"formula": "Ba4Sn3O10", "space_group": "I4/mmm", "property": "core-level binding energy in X-ray photoemission", "of": {"line": "O 1s"}, "method": {"name": "HSE06 without the valence electrons' spin–orbit coupling, with a core electron taken out of one atom in a supercell of 136 atoms, and the valence electrons relaxed (ΔSCF)", "program": "dft", "known_error": "In our tests without moments, this calculation in HSE06 missed 25 measured lines of B to Ti by 0.45 eV on average, mostly on the low side."}, "notes": ["The hole leaves the supercell charged. The DFT code adds 0.38 eV for its periodic images, with the electrons' permittivity of 4.2 that it gives in r²SCAN.", "Counted from the valence band's top, an energy tells as much of that top as of the atom's charge, and a spectrum that is counted from the Fermi level would lie higher.", "The sites of O are numbered as the structure lists them, and a value without a site is the mean over its atoms.", "The energies are the calculation's own, with no measured line to set their scale. In the supercell, the DFT code's search for a lower state of the electrons was off. Satellites, vibrations and surfaces are left out.", "The remaining notes are on the crystal's structure and ground state.", "The gap of an oxide of Zn, Cd, In or tetravalent Sn in r²SCAN is often half the real one."], "values": {"binding_energy_from_the_valence_band_top_eV": 526.26, "binding_energy_from_the_valence_band_top_by_site_eV": {"O1": 526.37, "O2": 526.31, "O3": 525.82, "O4": 526.4}, "counted_from": "the valence band's top"}, "structure": {"cell": {"a": 4.143, "c": 29.83}, "sites": [["Ba", "4e", 0, 0, 0.2969], ["Ba", "4e", 0, 0, 0.4313], ["Sn", "2a", 0, 0, 0], ["Sn", "4e", 0, 0, 0.1387], ["O", "4c", 0, 0.5, 0], ["O", "4e", 0, 0, 0.0692], ["O", "4e", 0, 0, 0.2078], ["O", "8g", 0, 0.5, 0.1379]], "relaxed_in": "r²SCAN", "starting_structure": "a calculated one from the Alexandria database"}, "ground_state": {"method": "r²SCAN", "program": "dft", "energy_above_hull_meV_per_atom": 0, "magnetic_order": "none"}, "notes_on_the_results": {"notes": ["The same calculation in plain r²SCAN gives a mean of 527.73 eV. Part of that difference is the core's own, and alike in all of the element's crystals."]}, "run_times": {"this_property": ["HSE06 single point (17 atoms, 16 k-points): 18 s on 16 vCPUs (AMD EPYC).", "r²SCAN DFPT permittivity and Born charges with their ground state (17 atoms, 81 k-points, further k-points of its own for the field's response): 11 s on 16 vCPUs (AMD EPYC).", "pydefect, image-charge correction: 2 s on 4 vCPUs (AMD EPYC).", "HSE06 ΔSCF core-level binding energy from a ground state and a spin-polarised core-hole run, 4 runs (136 atoms, 2 k-points): 47 to 52 min each on 32 vCPUs (Intel Xeon), summing to 3.3 h.", "r²SCAN single point (17 atoms, 16 k-points): 4 s on 4 vCPUs (AMD EPYC).", "r²SCAN ΔSCF core-level binding energy from a ground state and a spin-polarised core-hole run, 4 runs (136 atoms, 2 k-points): 2.5 to 3.2 min each on 16 vCPUs (AMD EPYC), summing to 12 min.", "Together these used 108 vCPU-hours."]}}